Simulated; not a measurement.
{"formula": "BeZnSi2P4", "space_group": "I-4", "property": "Seebeck coefficient against doping and temperature", "of": {"carriers": "holes"}, "method": {"name": "Boltzmann equation at a constant relaxation time, on HSE06's bands with spin–orbit coupling, as our own script fitted them to its levels and r²SCAN's", "program": "The DFT code and BoltzTraP2 26.3.1"}, "notes": ["BoltzTraP2 interpolated the bands from 476 k-points that symmetry leaves distinct, and misses further points near the edges by about 1 meV.", "Each mass is that of one parabolic band with as many holes and the same conductivity or Seebeck coefficient.", "The values without an axis are for grains of all orientations side by side.", "While one sign of carrier conducts, the coefficient depends on how the relaxation time changes with energy, and not on its length. The second set of values has scattering in proportion to the density of states, which in doped crystals missed measurements by more, nearly always falling short, and sometimes had the wrong sign.", "The highest power factor is sought among the dopings of 10¹⁷ to 10²¹ per cm³ that give the coefficient the carriers' own sign, and leave the Fermi level within 0.5 eV of the gap.", "Doping only moves the Fermi level in the static crystal's bands, which is crude at 10²¹ per cm³. Phonon drag and polarons are left out, and whether the crystal can be so doped or so heated isn't calculated.", "The remaining notes are on the crystal's structure and ground state.", "The gap in r²SCAN is typically 20 to 30% too narrow, by our tests."], "caution": "Some of these results are doubtful; see the notes after them.", "values": {"net_doping_per_cm3": [1e+18, 1e+19, 1e+20, 1e+21], "seebeck_coefficient_microvolt_per_K": {"300 K": [547, 352, 176, 53], "600 K": [653, 455, 262, 100], "900 K": [709, 511, 315, 138]}, "seebeck_coefficient_with_scattering_by_density_of_states_microvolt_per_K": {"300 K": [441, 254, 114, 30], "600 K": [575, 379, 198, 59], "900 K": [640, 442, 250, 87]}, "seebeck_coefficient_by_axis_microvolt_per_K": {"a": {"300 K": [546, 351, 175, 53], "600 K": [652, 454, 262, 100], "900 K": [709, 511, 315, 138]}, "c": {"300 K": [550, 355, 178, 52], "600 K": [654, 456, 263, 98], "900 K": [709, 511, 315, 137]}}, "conductivity_over_relaxation_time_1e18_per_ohm_m_s": {"300 K": [0.054, 0.54, 5.4, 53], "600 K": [0.054, 0.54, 5.4, 52], "900 K": [0.052, 0.52, 5.2, 49]}, "conductivity_over_relaxation_time_by_axis_1e18_per_ohm_m_s": {"a": {"300 K": [0.054, 0.54, 5.4, 53], "600 K": [0.054, 0.54, 5.4, 52], "900 K": [0.052, 0.52, 5.2, 50]}, "c": {"300 K": [0.053, 0.53, 5.4, 54], "600 K": [0.054, 0.54, 5.4, 52], "900 K": [0.052, 0.52, 5.2, 49]}}, "undoped_seebeck_coefficient_microvolt_per_K": {"900 K": -149}, "undoped_seebeck_coefficient_with_scattering_by_density_of_states_microvolt_per_K": {"900 K": -492}, "undoped_seebeck_coefficient_by_axis_microvolt_per_K": {"a": {"900 K": -148}, "c": {"900 K": -152}}, "undoped_conductivity_over_relaxation_time_1e18_per_ohm_m_s": {"900 K": 7e-05}, "undoped_conductivity_over_relaxation_time_by_axis_1e18_per_ohm_m_s": {"a": {"900 K": 7e-05}, "c": {"900 K": 7e-05}}, "undoped_carriers_of_each_sign_per_cm3": {"900 K": 600000000000000.0}, "fermi_level_below_the_valence_band_top_eV": {"300 K": [-0.08, -0.02, 0.06, 0.23], "600 K": [-0.24, -0.12, 0.01, 0.22], "900 K": [-0.42, -0.24, -0.05, 0.19]}, "conductivity_mass_in_electron_masses": {"300 K": [0.52, 0.52, 0.52, 0.53], "600 K": [0.52, 0.52, 0.52, 0.55], "900 K": [0.54, 0.54, 0.54, 0.57]}, "seebeck_mass_in_electron_masses": {"300 K": [1.5, 1.5, 1.7, 1.8], "600 K": [1.7, 1.7, 1.7, 1.8], "900 K": [1.8, 1.8, 1.8, 1.8]}, "highest_power_factor_over_relaxation_time_1e10_W_per_m_K2_s": {"300 K": 19, "600 K": 54, "900 K": 94}, "doping_at_that_power_factor_per_cm3": {"300 K": 3e+20, "600 K": 6e+20, "900 K": 1e+21}, "seebeck_coefficient_at_that_power_factor_microvolt_per_K": {"300 K": 110, "600 K": 135, "900 K": 141}, "gap_of_these_bands_eV": 1.95}, "structure": {"cell": {"a": 5.242, "c": 10.356}, "sites": [["Be", "2a", 0, 0, 0], ["Zn", "2c", 0, 0.5, 0.25], ["Si", "2b", 0, 0, 0.5], ["Si", "2d", 0, 0.5, 0.75], ["P", "8g", 0.2372, 0.2519, 0.8803]], "relaxed_in": "r²SCAN", "starting_structure": "a calculated one from the Open Quantum Materials Database"}, "ground_state": {"method": "r²SCAN", "program": "dft", "energy_above_hull_meV_per_atom": 10, "magnetic_order": "none"}, "notes_on_the_results": {"notes": ["The bands are r²SCAN's, corrected by a fit to HSE06's own levels at 56 k-points. Near the edges the fit misses a point that is left out of it by about 1 meV, on average.", "The bands have a gap of 1.95 eV, against a gap of 1.55 eV in r²SCAN with spin–orbit coupling.", "Within 0.3 eV of their top, the valence bands have maxima at Γ (one valley), at Γ (one valley, 0.02 eV lower) and at Γ (one valley, 0.08 eV lower).", "The undoped values hang on the gap, and the coefficient above all on the assumption that electrons and holes have the same relaxation time. At 900 K they hold only for a perfect crystal, since a real one's defects can outnumber so few carriers. At 900 K the coefficient can be tens of μV/K off, since the sums count no state over 18 kT from the Fermi level. At 300 and 600 K the gap is too wide for the sums to give them."], "on_the_method": {"known_error": "In our only tests with gaps over 1 eV in r²SCAN, on three oxides and TiCoSb, whose gaps reach 2.2 eV, it fell short of all 14 measured coefficients, typically by a third."}}, "run_times": {"this_property": ["r²SCAN+SOC single point with band energies, 4 runs (8 atoms, 75 k-points): from 10 s (bands at 39 k-points) to 34 s (bands at 256 k-points) on 16 vCPUs (AMD EPYC), summing to 80 s.", "r²SCAN+SOC single point with band energies, 2 runs (8 atoms, 75 k-points): 13 s (bands at 8 k-points) and 13 s (bands at 9 k-points) on 4 vCPUs (AMD EPYC).", "Gaussian-process model of a hybrid's correction to the bands, 3 runs: 2 to 5 s each on 4 vCPUs (AMD EPYC), summing to 12 s.", "HSE06+SOC single point with band energies, 2 runs (8 atoms, 32 k-points, light settings): 64 s (bands at 20 k-points) and 2.2 min (bands at 28 k-points) on 16 vCPUs (AMD EPYC).", "BoltzTraP2, band interpolation and Boltzmann transport (8 atoms, 16 bands, 476 irreducible k-points): 30 s on 4 vCPUs (AMD EPYC).", "BoltzTraP2, band interpolation and search for valleys (8 atoms, 16 bands, 476 irreducible k-points): 32 s on 4 vCPUs (AMD EPYC).", "Together these used 81 vCPU-minutes."]}}